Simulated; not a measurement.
{"formula": "AgScSnSeS2", "space_group": "Cmcm", "property": "electric field gradients and quadrupole couplings", "method": {"name": "r²SCAN", "program": "dft", "known_error": "In our tests on 74 crystals, 83 quadrupole couplings of various elements lay typically 10% from the measured ones, and within 25% four times in five, though small ones can be far off."}, "notes": ["The gradients are for atoms at rest. Vzz is the tensor's principal value of largest size. A coupling is the size of eQVzz/h, for the isotope's tabulated quadrupole moment Q (Stone, IAEA, INDC(NDS)-0833, 2021).", "Spin–orbit coupling is left out, which can move the gradients at and beside Sn. In our tests it moved some heavy elements' by next to nothing, and Bi's in Bi₂Se₃ by over half.", "The remaining notes are on the crystal's structure and ground state.", "r²SCAN puts Cu's and Ag's filled d levels too high, so such a compound's gap is typically 0.6 to 1.1 eV too narrow, and can close."], "caution": "Some of these results are doubtful; see the notes after them.", "values": {"sites": {"Ag": {"Vzz_1e21_V_per_m2": -16.7, "asymmetry": 0.05}, "Sc": {"Vzz_1e21_V_per_m2": 2.97, "asymmetry": 0.21, "Vzz_axis": "along c", "isotope": "45Sc", "quadrupole_coupling_size_MHz": 15.8, "highest_NQR_line_MHz": 3.37}, "Sn": {"Vzz_1e21_V_per_m2": 14.9, "asymmetry": 0.93}, "Se": {"Vzz_1e21_V_per_m2": -16.2, "asymmetry": 0.21}, "S": {"Vzz_1e21_V_per_m2": 8.23, "asymmetry": 0.16, "isotope": "33S", "quadrupole_coupling_size_MHz": 13.8, "highest_NQR_line_MHz": 6.93}}}, "structure": {"cell": {"a": 3.821, "b": 14.02, "c": 10.424}, "sites": [["Ag", "4c", 0, 0.3455, 0.25], ["Sc", "4a", 0, 0, 0], ["Sn", "4c", 0, 0.6809, 0.25], ["Se", "4c", 0, 0.0429, 0.25], ["S", "8f", 0, 0.375, 0.0193]], "relaxed_in": "r²SCAN", "starting_structure": "a calculated one from the Open Quantum Materials Database"}, "ground_state": {"method": "r²SCAN", "program": "dft", "energy_above_hull_meV_per_atom": 88, "magnetic_order": "none"}, "notes_on_the_results": {"notes": ["Where the asymmetry is near 1, Vzz's sign and axis say little."]}, "run_times": {"this_property": ["r²SCAN single point with electric field gradients (12 atoms, 144 k-points): 13 s on 4 vCPUs (AMD EPYC)."]}}